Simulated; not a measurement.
{"formula": "SrPd2In2", "space_group": "C2/m", "property": "electric field gradients and quadrupole couplings", "method": {"name": "r²SCAN", "program": "our DFT code", "known_error": "In our tests on 74 crystals, 83 quadrupole couplings of various elements lay typically 10% from the measured ones, and within 25% four times in five, though small ones can be far off."}, "notes": ["The gradients are for atoms at rest. Vzz is the tensor's principal value of largest size. A coupling is the size of eQVzz/h, for the isotope's tabulated quadrupole moment Q (Stone, IAEA, INDC(NDS)-0833, 2021).", "Spin–orbit coupling is left out, which can move the gradients at and beside In. In our tests it moved some heavy elements' by next to nothing, and Bi's in Bi₂Se₃ by over half.", "The gradient at Pd is what is left of large parts that cancel. In our repeats of gradients over 0.3 × 10²¹ V/m² that passed our other checks, our DFT code's and VASP's sizes differed by over a quarter at 3 of 36 sites of Pd and 12 of 55 of Pt."], "caution": "Some of these results are doubtful; see the notes after them.", "values": {"sites": {"Sr": {"Vzz_1e21_V_per_m2": -6.54, "asymmetry": 0.11, "isotope": "87Sr", "quadrupole_coupling_size_MHz": 48.2, "highest_NQR_line_MHz": 8.03}, "Pd": {"Vzz_1e21_V_per_m2": 8.71, "asymmetry": 0.52, "isotope": "105Pd", "quadrupole_coupling_size_MHz": 139, "highest_NQR_line_MHz": 39.8}, "In": {"Vzz_1e21_V_per_m2": 5.63, "asymmetry": 0.06, "Vzz_axis": "at 85° to its shortest bond (to Pd)", "isotope": "115In", "quadrupole_coupling_size_MHz": 105, "highest_NQR_line_MHz": 17.5}}}, "structure": {"cell": {"a": 6.676, "b": 7.176, "c": 5.702, "beta": 118.66}, "sites": [["Sr", "2a", 0, 0, 0], ["Pd", "4h", 0, 0.2054, 0.5], ["In", "4i", 0.3823, 0, 0.7022]], "relaxed_in": "r²SCAN", "starting_structure": "a calculated one from the Alexandria database"}, "ground_state": {"method": "r²SCAN", "program": "our DFT code", "energy_above_hull_meV_per_atom": 56, "magnetic_order": "none"}, "notes_on_the_results": {"notes": ["By Löwdin's projections, In's p orbital along the axis of Vzz holds 0.71 electrons, and the two across it 0.72 each on average. These counts move charge from anions to cations, so they compare only between sites with like neighbours, and to about 0.03 electron. In our tests an imbalance of under 0.2 electron followed the gradient poorly.", "At Sr and Pd, a coarser mesh of k-points may change the gradient by up to a quarter, or by 0.04 × 10²¹ V/m² where it is small.", "The remaining notes are on the crystal's structure and ground state.", "Another structure of this formula, one from Alexandria in space group P4/nmm, lies 32 meV per atom below the crystal."]}, "run_times": {"this_property": ["Our DFT code, r²SCAN single point with electric field gradients, 2 runs (5 atoms): 23 s (1,600 k-points) and 31 s (3,456 k-points) on 16 vCPUs (Intel Xeon).", "Our DFT code, r²SCAN single point (5 atoms, 800 k-points): 42 s on 4 vCPUs (Intel Xeon).", "Together these used 17 vCPU-minutes."]}}